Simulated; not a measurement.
{"formula": "Rb4NaMn3Br12", "space_group": "Im-3m", "property": "orbital make-up of the electronic states", "method": {"name": "r²SCAN+U+rVV10 (U = 1.7 eV on Mn), with Löwdin's projections of the states", "program": "our DFT code", "known_error": "In our tests on eleven compounds of Cr to Ni, VASP's U, which acts on other orbitals than our DFT code's, gave the d states 1 to 9 points more of the valence edge, in one made the lowest empty state another band's, and moved the d states' centre up by up to 0.4 eV and the anion's p down by up to 0.6 in the five where those were compared, while another choice of orbitals often changes a share by 10 to 60% of itself."}, "notes": ["Our DFT code projects the states on free atoms' orbitals, made orthogonal by Löwdin's method, and our own script averages over energy, so counts and shares are approximate.", "A shell's centre is the mean energy of the middle 80% of its filled states, over all its element's atoms, and its marks are the means around their 10% and 90% points. Its count includes its share of the bonds, so a formally empty shell has one too.", "Energies are from the Fermi level, and states are counted down to −12 eV, or −17 for Rb 4p and Br 4p. A shell may have gaps between its marks, so its centre is a mean and needn't be a level. Weight in a distant band can pull a mark far out, and the centre too.", "The U lowers the filled states of the shell that it acts on and raises the empty ones, so these figures depend on its size.", "Densities of states are of both spins, and are converged to about 5%, except beside narrow peaks and in dips. Those at the Fermi level are averaged over about 0.1 eV, so beside a steep edge they take in its tail.", "The empty d shell of Rb isn't projected on, though those of Ca, Sr and Ba are. So the other atoms' figures take in part of that weight, and can read up to about a fifth higher than they would beside one of those three.", "The rest of the states lies in shells that aren't named, such as most elements' outer s, or in no orbital, as between the atoms. Most metals' empty p shells aren't projected on, so their neighbours' counts and shares take in part of that weight.", "These states are calculated without spin–orbit coupling, which would split Br 4p and Rb 4p.", "The remaining notes are on the crystal's structure and ground state.", "r²SCAN+U+rVV10 can choose the wrong magnetic order, or give one to a crystal that really has none."], "caution": "The crystal's structure or ground state is in some doubt; see the notes after the results.", "values": {"filled_shells": {"Rb 4p": {"electrons_per_atom": 6.0, "centre_eV": -9.94, "lower_mark_eV": -10.0, "upper_mark_eV": -9.9}, "Mn 3d": {"electrons_per_atom": 5.2, "centre_eV": -3.88, "lower_mark_eV": -4.6, "upper_mark_eV": -1.8}, "Br 4p": {"electrons_per_atom": 5.6, "centre_eV": -1.99, "lower_mark_eV": -3.9, "upper_mark_eV": -0.9}}, "states_at_the_fermi_level_per_eV_per_atom": 0.25, "mean_states_per_eV_per_atom_in_ranges_from_the_fermi_level": {"−1.5 to 0 eV": 0.91, "−0.3 to 0 eV": 0.2, "0 to 0.3 eV": 0.17, "0 to 1.5 eV": 0.033}, "shares_at_the_fermi_level_percent": {"Br 4p": 74, "Mn 3d": 24, "the rest": 2}, "states_at_the_fermi_level_per_eV_per_atom_of_its_element": {"Mn 3d": 0.4, "Br 4p": 0.3}}, "structure": {"cell": {"a": 10.686}, "sites": [["Rb", "8c", 0.25, 0.25, 0.25], ["Na", "2a", 0, 0, 0], ["Mn", "6b", 0, 0.5, 0.5], ["Br", "12d", 0.25, 0, 0.5], ["Br", "12e", 0.2624, 0, 0]], "relaxed_in": "r²SCAN+U+rVV10 (U = 1.7 eV on Mn)", "starting_structure": "a calculated one from the Alexandria database"}, "ground_state": {"method": "r²SCAN+U+rVV10", "program": "our DFT code", "energy_above_hull_meV_per_atom": 27, "magnetic_order": "ferromagnetic"}, "notes_on_the_results": {"notes": ["Within 1.5 eV of the Fermi level the density of states, per eV and atom and averaged over about 0.1 eV, is highest (1.92) at −1.15 eV. It stays above half of that from −2.38 to −0.83 eV, which reaches beyond those 1.5 eV. Within 1.5 eV of the Fermi level it is lowest (0.000) at the upper end of that range.", "The remaining notes are on the crystal's structure and ground state.", "The electrons with a U may settle in several states, and this is the lowest that a search found in this cell.", "The ground state's Fermi level lies about 0.2 eV below a gap of about 3.0 eV, with 1 hole between them for every 20 atoms. A functional without exact exchange, or a high symmetry, can spread out a carrier that the real crystal traps.", "The crystal comes out as a metal with its U, which suits insulators: a U favours moments, and an order of charges or orbitals that would open a gap can be missed."]}, "run_times": {"this_property": ["Our DFT code, r²SCAN+U+rVV10 single point with density of states (20 atoms, 5×5×5 k-mesh, 9×9×9 k-mesh for the density of states, spin-polarised): 30 s on 16 vCPUs (AMD EPYC)."]}}